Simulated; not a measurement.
{"material": "amorphous ZnSnO₃", "defect": "interstitial Cl", "method": "These results are calculated by density functional theory, in the hybrid HSE06 unless a key names another functional. The film is modelled by 6 periodic cells, with no surface, which were chosen from 8 for a low energy and a wide gap. First the learned potential PET-MAD-S 1.6 quenched them from the melt at about 60 K/ps, with springs to keep hot anions from pairing. r²SCAN then aged each by keeping whichever of over 100 local disturbances lowered it, and r²SCAN+rVV10 relaxed it to zero stress. Plain r²SCAN then relaxed its atoms once more. Each site is a random hollow of a cell. The film only relaxes about the defect, and isn't melted or annealed with it, so an impurity that was there during growth may be bonded otherwise. The search can move the defect by a bond or more, and to another place at each charge. Our plane-wave PAW DFT code relaxed each charge at fixed volume and spin, first in r²SCAN (500 eV) from distorted starts and from the neighbouring charges' structures, and then in HSE06 (450 eV) from the best of those, at the k-point (¼, ¼, ¼), with Γ too for the band edges. Spin–orbit coupling and zero-point motion are left out. Charged cells have Kumagai and Oba's correction, and vertical levels that of Gake et al., both in our own code, with the film's dielectric constants from perturbation theory in r²SCAN, at Γ in one to three of its cells.", "known_error": "In our tests, mostly on vacancies, H and main-group guests in oxides and nitrides, a site's thermodynamic level in HSE06 moved by 0.05 eV in VASP at the same structures (root mean square), by 0.2 in a cell four times as large, and by 0.2 with 60% more starts, which moved a mean of six sites by 0.1. Most hardly moved, and a few by 1 eV or more. Those starts moved HSE06's vertical levels by 0.4 eV, and formation energies in both HSE06 and r²SCAN by 0.2, apart from two sites in Si₃N₄. Where we compared them, HSE06's gaps of such cells lay from about 1.5 eV under measured ones (SiO₂ and AlN) to about 1 over (Nb₂O₅), so whether a level near an edge is in a real film's gap isn't settled.", "check_against_measurements": "In HSE06, eleven vertical levels in amorphous oxides were 0.9 eV from measured absorption, photoemission and detrapping energies (root mean square), which misses our bar of 0.6, though an absorption also has the attraction that these leave out. The error in a change was 1.2 eV, against 2.1 for predicting none. HSE06's thermodynamic levels in two silicate glasses failed against redox potentials in melts: under 80% of pairs were in order, and changes were worse than predicting none. A melt compensates each charge and these cells don't, and the errors follow the defect's charge, by about 1 eV for each unit.", "definitions": "A level is the Fermi level at which two relaxed charges are equal in energy, whatever barrier lies between them. A vertical level keeps the atoms of its first charge, and has no attraction between electron and hole. Each method's edges are its own highest filled and lowest empty levels of the same cell with nothing added. They can be tail states, and they and the film's own traps can lie on the miscoordinated atoms that a fast quench leaves. U is the level at which a charge gains an electron less that at which it loses one. It is given only at sites where every carrier is on or beside the defect, so its mean needn't be the difference of the mean levels. A carrier counts as spread if under about half of it lies in a sphere of 15 atoms' volume. So small a cell can't hold a shallow, hydrogen-like state. A state with no unpaired electron is spin-restricted. Each method has its own state of each charge, which is the lowest that it found, except that one with a spread carrier has to be 0.7 eV lower to count, and one with a carrier trapped elsewhere 0.5 eV. Charges that weren't tried can be lower, as the film itself can trap further carriers. A bond is any contact within 0.45 Å of the covalent radii's sum that no third atom bridges at over 80°. Formation energies have the Fermi level at the method's own valence edge, and exchange atoms with Cl₂ molecules. They leave out what the glass itself gained, where undoing the defect shows a gain. An atom's spin or share is that in its Voronoi cell.", "charges_tried": ["+1", "0", "−1"], "site": "3 of 6", "place_angstrom": [2.71, 7.58, 8.69], "the_host_cells_atoms_by_number_of_bonds_in_r2scan": {"O": {"2": 1, "3": 41, "4": 21}, "Sn": {"5": 8, "6": 13}, "Zn": {"3": 1, "4": 14, "5": 4, "6": 2}}, "structure_before_relaxing_made_from_the_r2scan_host": {"lattice_angstrom": [[10.747, 0.144, -0.182], [0.147, 10.526, 0.049], [-0.184, 0.046, 11.18]], "positions_angstrom": {"O1": [6.82, 2.32, 3.03], "O2": [4.35, 3.52, 1.99], "O3": [1.56, 0.94, 6.04], "O4": [7.08, 4.97, 2.16], "O5": [7.14, 5.18, 10.19], "O6": [6.42, 7.55, 11.11], "O7": [0.71, 6.9, 3.34], "O8": [3.23, 8.12, 7.2], "O9": [0.74, 7.63, 8.94], "O10": [10.51, 2.65, 7.23], "O11": [6.97, 9.9, 4.93], "O12": [10.38, 9.88, 4.13], "O13": [8.14, 3.71, 7.45], "O14": [9.22, 7.09, 1.08], "O15": [3.57, 2.72, 4.44], "O16": [8.65, 7.45, 4.79], "O17": [3.98, 8.42, 2.37], "O18": [5.56, 3.56, 8.51], "O19": [9.0, 10.28, 1.5], "O20": [3.34, 8.8, 10.35], "O21": [5.9, 2.5, 5.88], "O22": [1.92, 6.29, 5.55], "O23": [2.6, 9.15, 4.46], "O24": [1.3, 2.21, 9.91], "O25": [6.49, 4.95, 4.73], "O26": [5.84, 9.94, 0.78], "O27": [9.66, 2.1, 3.39], "O28": [3.05, 2.8, 7.58], "O29": [10.32, 4.84, 9.75], "O30": [8.89, 2.28, 9.84], "O31": [3.14, 5.52, 3.11], "O32": [10.57, 8.87, 6.55], "O33": [1.15, 9.35, 1.92], "O34": [1.94, 5.27, 8.32], "O35": [4.54, 6.24, 0.67], "O36": [6.33, 1.92, 11.17], "O37": [4.6, 0.31, 3.54], "O38": [4.3, 4.94, 6.59], "O39": [1.01, 3.81, 4.9], "O40": [1.94, 10.29, 8.63], "O41": [1.55, 3.63, 1.38], "O42": [9.92, 10.72, 8.69], "O43": [3.38, 4.0, 10.57], "O44": [7.91, 9.71, 10.26], "O45": [10.13, 5.88, 6.5], "O46": [10.47, 9.08, 10.67], "O47": [4.6, 10.59, 6.8], "O48": [6.67, 6.29, 7.18], "O49": [10.79, 1.36, 0.62], "O50": [6.79, 7.93, 2.67], "O51": [8.1, 8.82, 7.16], "O52": [8.65, 0.95, 5.89], "O53": [4.24, 0.82, 9.42], "O54": [1.63, 6.42, 0.53], "O55": [9.17, 5.02, 3.72], "O56": [5.76, 8.98, 8.79], "O57": [9.34, 3.94, 0.85], "O58": [4.66, 6.38, 8.94], "O59": [1.47, 1.1, 3.34], "O60": [4.83, 7.46, 4.8], "O61": [6.83, 0.99, 8.24], "O62": [3.39, 1.13, 1.27], "O63": [8.62, 7.1, 9.06], "Sn64": [8.69, 1.75, 7.75], "Sn65": [4.8, 8.21, 0.55], "Sn66": [8.45, 3.46, 2.54], "Sn67": [10.47, 0.45, 2.45], "Sn68": [0.3, 7.62, 1.49], "Sn69": [7.52, 6.29, 3.62], "Sn70": [10.86, 5.73, 4.62], "Sn71": [1.47, 1.63, 7.98], "Sn72": [6.08, 0.25, 10.08], "Sn73": [10.66, 3.22, 10.93], "Sn74": [2.84, 7.24, 4.0], "Sn75": [9.73, 8.71, 8.5], "Sn76": [3.09, 5.03, 1.15], "Sn77": [2.69, 2.49, 2.64], "Sn78": [3.8, 9.54, 8.42], "Sn79": [9.28, 0.36, 10.7], "Sn80": [6.56, 6.97, 9.16], "Sn81": [8.96, 9.43, 5.39], "Sn82": [5.5, 9.03, 3.79], "Sn83": [6.33, 4.29, 6.68], "Sn84": [3.76, 4.58, 8.67], "Zn85": [6.49, 9.94, 7.06], "Zn86": [1.63, 7.0, 7.34], "Zn87": [8.45, 6.78, 6.69], "Zn88": [1.22, 9.57, 5.7], "Zn89": [3.29, 12.52, 10.73], "Zn90": [3.48, 0.83, 5.2], "Zn91": [1.49, 9.11, 10.17], "Zn92": [2.88, 10.1, 2.59], "Zn93": [0.2, 2.08, 5.11], "Zn94": [7.9, 8.67, 1.0], "Zn95": [4.91, 1.86, 7.58], "Zn96": [9.08, 5.74, -0.34], "Zn97": [4.62, 6.89, 6.7], "Zn98": [2.78, 4.05, 5.71], "Zn99": [1.08, 5.97, 9.87], "Zn100": [5.31, 3.67, 3.74], "Zn101": [6.99, 3.27, 9.94], "Zn102": [7.03, 1.41, 4.76], "Zn103": [5.46, 1.4, 1.66], "Zn104": [10.04, 4.49, 7.8], "Zn105": [6.26, 5.5, 0.57], "Cl106": [2.71, 7.58, 8.69]}}, "gap_in_hse06_ev": 2.51, "gap_in_r2scan_ev": 1.28, "levels": [{"charges": "+1/0", "above_valence_edge_in_hse06_ev": 1.91, "below_conduction_edge_in_hse06_ev": 0.6, "above_valence_edge_in_r2scan_ev": 0.79}, {"charges": "0/−1", "above_valence_edge_in_hse06_ev": 1.21, "below_conduction_edge_in_hse06_ev": 1.3, "above_valence_edge_in_r2scan_ev": 0.35}, {"charges": "+1/−1", "above_valence_edge_in_hse06_ev": 1.56, "below_conduction_edge_in_hse06_ev": 0.95, "above_valence_edge_in_r2scan_ev": 0.57}], "vertical_levels": [{"from_charge": "0", "to_charge": "+1", "above_valence_edge_in_hse06_ev": -0.3, "below_conduction_edge_in_hse06_ev": 2.8, "notes_on_hse06": ["Here it lies within the valence band."]}, {"from_charge": "0", "to_charge": "−1", "above_valence_edge_in_hse06_ev": 3.06, "below_conduction_edge_in_hse06_ev": -0.55, "notes_on_hse06": ["Here it lies within the conduction band."]}, {"from_charge": "−1", "to_charge": "0", "above_valence_edge_in_hse06_ev": 0.02, "below_conduction_edge_in_hse06_ev": 2.48}], "u_by_charge_in_hse06_ev": {"0": -0.7}, "states_in_hse06": [{"charge": "+1", "unpaired_electrons": 0, "carriers": "on or beside the defect", "lowest_of_the_charges_tried_at_fermi_levels": "below 1.56 eV", "formation_energy_in_hse06_ev": 0.87, "formation_energy_in_r2scan_ev": 1.57, "correction_included_in_hse06_ev": 0.39, "bonds_of_the_added_Cl": "O at 1.63, Sn at 2.61 Å", "new_bonds_between_anions": ["O58–Cl106 at 1.63 Å"], "other_minima": [{"uncorrected_energy_over_this_in_hse06_ev": 0.86, "unpaired_electrons": 0}], "unpaired_electrons_tried_in_either_method": [0, 2], "starts": {"HSE06": 2, "r²SCAN": 25}, "largest_force_ev_per_angstrom": 0.008, "relaxed_positions_of_atoms_that_moved_over_0.15_angstrom": {"O2": [3.94, 4.03, 2.48], "O3": [1.31, 0.99, 6.07], "O4": [7.38, 5.05, 2.17], "O7": [-0.62, 6.53, 3.4], "O8": [3.36, 7.98, 7.17], "O11": [7.0, 9.82, 5.11], "O13": [8.02, 3.74, 7.54], "O14": [9.37, 7.17, 0.72], "O15": [3.57, 2.42, 4.45], "O16": [8.33, 7.49, 5.1], "O17": [4.08, 8.66, 2.57], "O20": [3.03, 9.26, 11.27], "O22": [1.74, 6.6, 5.33], "O23": [2.67, 9.37, 4.7], "O25": [6.43, 5.09, 4.77], "O27": [9.78, 2.0, 3.33], "O28": [2.93, 2.64, 7.62], "O31": [2.13, 6.39, 2.7], "O33": [1.01, 9.04, 2.05], "O35": [4.59, 6.3, 1.18], "O37": [5.14, 0.36, 3.53], "O39": [1.13, 3.74, 4.8], "O42": [10.05, 10.92, 8.52], "O46": [10.41, 9.27, 10.45], "O48": [6.55, 6.31, 7.33], "O50": [7.0, 7.87, 2.68], "O51": [8.18, 8.97, 7.33], "O54": [1.48, 6.27, 0.33], "O55": [9.07, 4.58, 4.2], "O58": [4.65, 6.23, 9.1], "O59": [1.6, 0.86, 3.04], "O62": [3.61, 1.4, 1.32], "O63": [8.7, 7.08, 8.93], "Sn65": [4.82, 8.25, 0.74], "Sn68": [0.38, 7.19, 1.78], "Sn69": [7.83, 6.23, 3.7], "Sn70": [10.87, 5.58, 4.7], "Sn71": [1.23, 1.48, 8.02], "Sn74": [2.95, 7.58, 4.04], "Sn76": [2.96, 5.14, 1.12], "Sn78": [3.82, 9.59, 8.18], "Sn80": [6.71, 7.05, 9.23], "Sn82": [5.77, 8.99, 3.76], "Sn84": [3.59, 4.35, 8.6], "Zn87": [8.48, 6.79, 6.88], "Zn88": [1.08, 9.68, 5.66], "Zn90": [3.53, 0.51, 4.9], "Zn92": [2.77, 10.13, 1.85], "Zn93": [-0.07, 2.13, 5.25], "Zn94": [8.04, 8.63, 0.95], "Zn96": [9.07, 5.55, -0.23], "Zn97": [4.71, 6.79, 6.53], "Zn98": [2.81, 3.61, 5.8], "Zn99": [0.86, 5.92, 9.69], "Zn102": [6.83, 1.31, 4.69], "Zn103": [5.63, 1.24, 1.72], "Zn105": [6.3, 5.59, 0.73], "Cl106": [3.55, 7.2, 9.81]}}, {"charge": "0", "unpaired_electrons": 1, "carriers": "on or beside the defect", "formation_energy_in_hse06_ev": 2.78, "formation_energy_in_r2scan_ev": 2.36, "bonds_of_the_added_Cl": "Sn at 2.50, Zn at 2.53, Sn at 2.70 Å", "atoms_with_most_spin": [{"atom": "O58", "spin": 0.56, "from_the_added_atom_angstrom": 2.1, "bonds": "Sn at 2.07, Sn at 2.09 Å"}, {"atom": "Cl106", "spin": 0.32}], "other_minima": [{"uncorrected_energy_over_this_in_hse06_ev": 0.11, "unpaired_electrons": 1}], "unpaired_electrons_tried_in_either_method": [1], "starts": {"HSE06": 2, "r²SCAN": 24}, "largest_force_ev_per_angstrom": 0.045, "relaxed_positions_of_atoms_that_moved_over_0.15_angstrom": {"O2": [3.87, 4.14, 2.58], "O3": [1.34, 0.99, 6.08], "O4": [7.37, 5.06, 2.18], "O7": [-0.61, 6.52, 3.4], "O8": [3.3, 8.03, 7.06], "O11": [7.02, 9.82, 5.11], "O14": [9.35, 7.19, 0.74], "O15": [3.6, 2.41, 4.48], "O16": [8.38, 7.49, 5.11], "O17": [4.12, 8.62, 2.57], "O20": [2.97, 9.53, 11.43], "O22": [1.75, 6.57, 5.33], "O23": [2.65, 9.4, 4.59], "O28": [2.95, 2.67, 7.65], "O31": [2.13, 6.45, 2.69], "O33": [0.96, 9.07, 2.07], "O35": [4.54, 6.34, 1.11], "O37": [5.14, 0.33, 3.54], "O39": [1.17, 3.71, 4.75], "O42": [10.02, 10.91, 8.55], "O46": [10.42, 9.28, 10.47], "O50": [7.05, 7.87, 2.7], "O51": [8.19, 8.98, 7.33], "O54": [1.41, 6.24, 0.35], "O55": [9.08, 4.57, 4.2], "O58": [4.78, 6.15, 8.93], "O59": [1.54, 0.93, 3.08], "O62": [3.62, 1.51, 1.41], "Sn65": [4.71, 8.31, 0.66], "Sn68": [0.36, 7.22, 1.79], "Sn69": [7.86, 6.23, 3.71], "Sn70": [10.89, 5.56, 4.67], "Sn71": [1.28, 1.5, 8.02], "Sn74": [2.99, 7.56, 4.07], "Sn76": [2.95, 5.17, 1.12], "Sn77": [2.57, 2.59, 2.78], "Sn78": [3.81, 9.56, 8.18], "Sn82": [5.79, 8.96, 3.75], "Sn84": [3.65, 4.42, 8.64], "Zn87": [8.52, 6.78, 6.89], "Zn88": [1.11, 9.68, 5.65], "Zn90": [3.56, 0.51, 4.92], "Zn92": [2.78, 10.17, 2.04], "Zn93": [-0.08, 2.1, 5.25], "Zn96": [9.08, 5.6, -0.27], "Zn98": [2.83, 3.6, 5.83], "Zn99": [0.89, 5.92, 9.69], "Zn102": [6.84, 1.3, 4.69], "Zn103": [5.61, 1.25, 1.73], "Zn105": [6.3, 5.67, 0.75], "Cl106": [3.35, 7.46, 9.82]}}, {"charge": "−1", "unpaired_electrons": 0, "lowest_of_the_charges_tried_at_fermi_levels": "above 1.56 eV", "formation_energy_in_hse06_ev": 3.99, "formation_energy_in_r2scan_ev": 2.7, "correction_included_in_hse06_ev": -0.11, "bonds_of_the_added_Cl": "Zn at 2.44, Sn at 2.50, Sn at 2.55 Å", "other_minima": [{"uncorrected_energy_over_this_in_hse06_ev": 0.12, "unpaired_electrons": 0}], "unpaired_electrons_tried_in_either_method": [0], "starts": {"HSE06": 2, "r²SCAN": 17}, "largest_force_ev_per_angstrom": 0.025, "relaxed_positions_of_atoms_that_moved_over_0.15_angstrom": {"O2": [3.78, 4.3, 2.73], "O4": [7.32, 5.02, 2.18], "O6": [6.26, 7.61, 11.1], "O7": [-0.63, 6.53, 3.4], "O8": [3.14, 8.12, 7.03], "O9": [0.43, 7.34, 8.69], "O14": [9.3, 7.2, 0.73], "O15": [3.66, 2.42, 4.51], "O16": [8.34, 7.51, 5.1], "O17": [4.25, 8.28, 2.6], "O19": [8.93, 10.39, 1.41], "O20": [3.11, 9.86, 11.77], "O22": [1.8, 6.44, 5.32], "O23": [2.63, 9.34, 4.44], "O27": [9.72, 1.98, 3.29], "O29": [10.23, 4.69, 9.69], "O31": [2.06, 6.46, 2.67], "O33": [0.96, 9.07, 1.95], "O34": [1.96, 5.2, 8.19], "O35": [4.47, 6.31, 0.87], "O37": [4.82, 0.14, 3.43], "O39": [1.21, 3.64, 4.66], "O42": [9.94, 10.9, 8.56], "O46": [10.48, 9.29, 10.42], "O49": [10.86, 1.25, 0.51], "O50": [7.09, 7.85, 2.72], "O51": [8.18, 9.0, 7.28], "O52": [8.73, 1.06, 5.82], "O54": [1.32, 6.15, 0.36], "O55": [9.11, 4.52, 4.12], "O58": [4.69, 6.26, 8.82], "O59": [1.54, 0.98, 3.11], "O60": [4.87, 7.51, 4.94], "O62": [3.71, 1.78, 1.5], "Sn65": [4.66, 8.33, 0.64], "Sn67": [10.49, 0.31, 2.36], "Sn68": [0.32, 7.23, 1.76], "Sn69": [7.89, 6.21, 3.7], "Sn70": [10.91, 5.49, 4.59], "Sn74": [3.04, 7.45, 4.09], "Sn76": [2.91, 5.16, 1.12], "Sn77": [2.52, 2.69, 2.88], "Sn78": [3.71, 9.55, 8.26], "Sn82": [5.8, 8.9, 3.79], "Zn86": [1.52, 6.97, 7.2], "Zn87": [8.54, 6.78, 6.9], "Zn90": [3.5, 0.53, 5.04], "Zn91": [1.54, 9.67, 10.76], "Zn92": [3.09, 10.24, 2.46], "Zn93": [-0.07, 1.98, 5.23], "Zn98": [2.87, 3.64, 5.85], "Zn99": [0.95, 5.86, 9.69], "Zn103": [5.59, 1.23, 1.74], "Zn105": [6.28, 5.69, 0.76], "Cl106": [2.91, 7.82, 9.96]}}]}